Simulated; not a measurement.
{"formula": "Nb3O7F", "space_group": "Cm", "property": "Pockels effect", "method": {"name": "r²SCAN perturbation theory for χ⁽²⁾, the Raman tensors, the Born charges and the vibrations at Γ, in a clamped cell at 0 K and at low optical frequency", "program": "The DFT code, with our own scripts for combining those by Veithen, Gonze and Ghosez's formula", "known_error": "In our tests on ten bulk crystals with gaps over 1.5 eV in r²SCAN, a main entry was typically 16% from the measured one and 0.6 to 1.3 times it, but three or four times off against films of AlN and GaN, and other entries were rougher."}, "notes": ["r is in Voigt's notation, with x, y and z along a, b and c. Symmetry gives the entries that aren't listed, and all change sign in the inverted crystal.", "Each largest value is over all polarisations of the light and directions of the field. The field's sense, which isn't given, is the one that makes r positive, and its parts' signs follow that.", "A field E changes the refractive index n by −n³rE/2.", "The electrons' and the ions' parts are given for the six largest entries only.", "The remaining notes are on the crystal's structure and ground state.", "The gap in r²SCAN is typically 20 to 30% too narrow, by our tests."], "values": {"largest_r_pm_per_V": 7.31, "largest_n3r_pm_per_V": 87.8, "largest_n3r_over_the_permittivity_along_the_field_pm_per_V": 5.53, "of_the_largest_r": {"light_polarised": "at θ = 26° from z and φ = 180° from x", "field": "at θ = 31° from z and φ = 180° from x", "electrons_part_pm_per_V": 1.54, "ions_part_pm_per_V": 5.77, "clamped_permittivity_along_the_field": 18.8, "vibrations_that_give_most": [{"frequency_cm-1": 668, "part_pm_per_V": -2.84, "kinetic_energy": "91% on O"}, {"frequency_cm-1": 645, "part_pm_per_V": 2.84, "kinetic_energy": "91% on O"}, {"frequency_cm-1": 724, "part_pm_per_V": 1.91, "kinetic_energy": "91% on O"}]}, "of_the_largest_n3r": {"light_polarised": "along c", "field": "at θ = 2° from z and φ = 180° from x", "refractive_index": 2.319, "r_pm_per_V": 7.02, "electrons_part_pm_per_V": 1.72, "ions_part_pm_per_V": 5.3, "vibrations_that_give_most": [{"frequency_cm-1": 668, "part_pm_per_V": -3.66, "kinetic_energy": "91% on O"}, {"frequency_cm-1": 645, "part_pm_per_V": 3.57, "kinetic_energy": "91% on O"}]}, "r_pm_per_V": {"r33": 7.02, "r51": 4.58, "r13": 2.29, "r42": 1.34, "r23": 0.86, "r11": -0.3, "r31": -0.18, "r53": -0.16, "r62": -0.09, "r21": -0.01}, "electrons_parts_pm_per_V": {"r33": 1.72, "r51": 0.56, "r13": 0.63, "r42": 0.12, "r23": 0.14, "r11": 0.01}, "ions_parts_pm_per_V": {"r33": 5.3, "r51": 4.02, "r13": 1.66, "r42": 1.21, "r23": 0.72, "r11": -0.31}, "refractive_indices_for_light_polarised": {"at θ = 81° from z and φ = 180° from x": 2.185, "along b": 2.211, "at θ = 9° from z and φ = 0° from x": 2.323}}, "structure": {"cell": {"a": 10.667, "b": 6.418, "c": 3.943, "beta": 90.16}, "sites": [["Nb", "2a", 0, 0, 0], ["Nb", "2a", 0.3019, 0, 0.1137], ["Nb", "2a", 0.6045, 0, 0.0911], ["O", "2a", 0.302, 0, 0.5639], ["O", "2a", 0.6134, 0, 0.5434], ["O", "2a", 0.9913, 0, 0.5493], ["O", "4b", 0.1569, 0.192, 0.0439], ["O", "4b", 0.4475, 0.1922, 0.0556], ["F", "2a", 0.8024, 0, 0.0476]], "relaxed_in": "r²SCAN", "starting_structure": "a guess, made by putting other elements into another crystal's structure, and relaxing or resizing it with learned potentials"}, "ground_state": {"method": "r²SCAN", "program": "dft", "energy_above_hull_meV_per_atom": 1, "magnetic_order": "none"}, "notes_on_the_results": {"notes": ["The electrons' response keeps r²SCAN's own gap, which is about 3.0 eV on its k-mesh, though a mesh can miss the band edges. The cell is clamped, as above its acoustic resonances, so the part that a piezoelectric strain adds is left out.", "The ratio of n³r to the clamped permittivity along the field is largest for about the same light and field as n³r. That permittivity is 15.9."]}, "run_times": {"this_property": ["r²SCAN DFPT Raman tensors and χ⁽²⁾ with their ground state (11 atoms, 36 k-points, 200-point k-mesh for the density and further k-points of its own for the field's response): 1.7 min on 16 vCPUs (Intel Xeon).", "r²SCAN DFPT Γ-point phonons, permittivity and Born charges with their ground state (11 atoms, 72 k-points, further k-points of its own for the field's response): 27 s on 16 vCPUs (AMD EPYC).", "Together these used 34 vCPU-minutes."]}}